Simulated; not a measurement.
{"formula": "CrFe2GaC", "space_group": "P4/mmm", "property": "electric field gradients and quadrupole couplings", "method": {"name": "r²SCAN", "program": "dft", "known_error": "In our tests on 74 crystals, none a known magnet or with a U, 83 quadrupole couplings lay typically 10% from the measured ones, but small ones can be far off, and in four salts with nearly degenerate d orbitals Fe's Mössbauer splittings were mostly 1.6 to 3 times too large."}, "notes": ["The gradients are for atoms at rest. Vzz is the tensor's principal value of largest size. A coupling is the size of eQVzz/h, for the isotope's tabulated quadrupole moment Q (Stone, IAEA, INDC(NDS)-0833, 2021).", "The remaining notes are on the crystal's structure and ground state.", "r²SCAN puts the magnetic metals Cr, Fe and Co too low in energy beside many of their compounds, so one that has been made can seem unstable, most of all where that element is among its competing phases.", "r²SCAN can give a metal moments that are too large, or that the real one lacks, and can choose the wrong order."], "caution": "Some of these results are doubtful; see the notes after them.", "values": {"sites": {"Cr": {"Vzz_1e21_V_per_m2": -12.3, "asymmetry": 0.01, "isotope": "53Cr", "quadrupole_coupling_size_MHz": 44.5, "highest_NQR_line_MHz": 22.2}, "Fe": {"Vzz_1e21_V_per_m2": -11.2, "asymmetry": 0.31}, "Ga": {"Vzz_1e21_V_per_m2": 3.21, "asymmetry": 0.11, "Vzz_axis": "along c", "isotope": "69Ga", "quadrupole_coupling_size_MHz": 13.3, "highest_NQR_line_MHz": 6.65}, "C": {"Vzz_1e21_V_per_m2": -0.73, "asymmetry": 0.42}}}, "structure": {"cell": {"a": 3.812, "c": 3.877}, "sites": [["Cr", "1a", 0, 0, 0], ["Fe", "2e", 0, 0.5, 0.5], ["Ga", "1c", 0.5, 0.5, 0], ["C", "1b", 0, 0, 0.5]], "relaxed_in": "r²SCAN", "starting_structure": "a calculated one from the Alexandria database"}, "ground_state": {"method": "r²SCAN", "program": "dft", "energy_above_hull_meV_per_atom": 141, "magnetic_order": "ferrimagnetic"}, "notes_on_the_results": {"notes": ["Among the atoms of Ga, Vzz lies along 2 different directions.", "By Löwdin's projections, Ga's p orbital along the axis of Vzz holds 0.85 electrons, and the two across it 0.88 each on average. These counts move charge from anions to cations, so they compare only between sites with like neighbours, and to about 0.03 electron. In our tests an imbalance of under 0.2 electron followed the gradient poorly.", "At Cr, Fe and C, a coarser mesh of k-points may change the gradient by up to a quarter, or by 0.04 × 10²¹ V/m² where it is small.", "The gradients are those of the magnetic state, whose order, uneven filling of the orbitals or slight distortion can give a site a gradient or an asymmetry that the structure's symmetry forbids. Where it makes a site's atoms differ, the largest is given. Vzz runs from −11.2 to −8.6 at Fe. An NQR line leaves out the hyperfine field of that order, which would split it.", "The remaining notes are on the crystal's structure and ground state.", "Against the structure on which the magnetic orders were first compared, the lowest one's relaxation strains the crystal by up to 2.4%."]}, "run_times": {"this_property": ["r²SCAN single point with electric field gradients, 2 runs (10 atoms, spin-polarised): 80 s (1,536 k-points) and 3.5 min (15×15×15 k-mesh) on 16 vCPUs (Intel Xeon).", "r²SCAN single point (10 atoms, 9×9×9 k-mesh, spin-polarised): 53 s on 16 vCPUs (Intel Xeon).", "Together these used 91 vCPU-minutes."]}}